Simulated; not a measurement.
{"material": "Pd(111) on BaO-ended BaTiO₃(001) (cubic perovskite structure)", "family": "metal films on oxides and halides", "design": {"metal": "Pd(111)", "substrate": "BaTiO3(001):BaO"}, "interface": "Pd(111) on BaO-ended BaTiO₃(001) (cubic perovskite structure)", "metal_structure": "fcc", "model": "A clean film on a clean face, at 0 K. It is strained to a common cell with at least six of its atoms to a layer, and never to a smaller one or a multiple of that, even where the two lattices match, so it usually meets the face at many different sites. The work of adhesion is the work to part them, or twice the metal's surface energy if that is less. The contact angle follows from it by the Young–Dupré equation.", "method": "r²SCAN+rVV10 with PAW at 450 eV, in the DFT code. The learned potential PET-MAD searched for the face's reconstruction and the film's placing, and DFT relaxed the lowest that it found, with the ceramic's lower half held and the film's outer layers rigid. There is no dipole correction. Each material's crystal and surface energy, and an insulator's band edges, were calculated once beforehand, and aren't among this design's timed runs.", "check_against_measurements": {"summary": "The work of adhesion was compared with published wetting, mostly read at second hand (Harding 1970, Ogino 1973, Li 1992, Gladkikh 2015, and others). Nearly all is of liquid drops, whose works were divided by 0.78, the median ratio of the liquids' measured tensions to the calculated surface energies. On 46 pairs, changes were 0.73 J/m² off, against 0.84 for predicting none, but changes of substrate alone were no better than predicting none, and Fe, Co and Ni on silica came out about 1 J/m² too low. So the least change is supported only for a change of metal. A single contact angle, fitted to all pairs, does better, at 0.60. Pairs that reacted in the laboratory were left out, though some are allowed here, such as Ti on MgO. The angle was not scored, and the height and the barrier are unchecked. Three pairs that were found later, on Y₂O₃ and BaTiO₃, were missed by 0.4 to 0.6 J/m², and leave those figures nearly as they are. Only 16 of the listed crystals were compared, so the rest are unchecked, as are films of Sb, Bi and compounds.", "properties": {"work of adhesion": {"bar": "missed, with an error in a change of 0.73 J/m² where at most 0.45 was allowed, and 73% of signs right where 80% were needed", "least_change_taken_as_resolved": "0.8 J/m²"}}, "failed": {"a work of adhesion's change between two substrates": "an error in a change of 0.68 J/m², against a bar of 0.45 and 0.60 for predicting no change"}}, "warnings": ["There is no Hubbard U, and no spin unless the metal is a magnet, so electrons that pass to the oxide's cations are poorly described."], "work_of_adhesion_J_per_m2": 0.85, "work_to_part_J_per_m2": 0.85, "work_to_part_before_sides_relax_J_per_m2": 0.92, "work_to_part_by_PET_MAD_J_per_m2": 0.69, "given_back_as_sides_relax_J_per_m2": {"film": 0.04, "ceramic": 0.03}, "contact_angle_degrees": 123, "metal_surface_energy_J_per_m2": 1.89, "ceramic_surface_energy_mean_of_both_faces_J_per_m2": 1.28, "first_layer_above_highest_ceramic_atom_angstrom": 2.86, "first_layer_to_nearest_ceramic_atom": {"Pd–Ba": {"least_angstrom": 3.04, "mean_angstrom": 3.33, "film_atoms": 12, "film_atoms_near_the_least": 7, "near_means_within_angstrom": 0.35}, "Pd–O": {"least_angstrom": 2.66, "mean_angstrom": 3.31, "film_atoms": 12, "film_atoms_near_the_least": 2, "near_means_within_angstrom": 0.35}, "Pd–Ti": {"least_angstrom": 4.58, "mean_angstrom": 5.05, "film_atoms": 12, "film_atoms_near_the_least": 2, "near_means_within_angstrom": 0.35}}, "in_the_top_angstrom_of_a_cell_of_the_bare_face": "1 O and 1 Ba", "area_angstrom2": 79.3, "film_principal_strains": [0.0233, -0.0153], "angle_as_laid_between_film_shortest_in_plane_bond_and_face_shortest_repeat_degrees": 14.0, "k_mesh": [5, 2, 1], "electron_barrier_with_HSE06_edges_eV": 2.27, "ceramic_HSE06_gap_on_its_mesh_eV": 3.25, "barrier_range_over_the_middle_atoms_eV": 0.16, "barrier_definition": "The bulk's HSE06 conduction edge, lined up on the electrostatic potential at the slab's middle atoms, less the slab's r²SCAN+rVV10 Fermi level. The range is the span of those atoms' line-ups. That span is between single sites of a thin, relaxed slab, and isn't the mean's error. In 173 test designs the innermost atoms alone moved the mean by at most about 0.25 eV.", "bulk_HSE06_and_r2SCAN_edges_seconds_on_16_CPUs": 14, "structure_relaxed_by_PET_MAD": {"cell_angstrom": [[3.982, 3.982, 0.0], [-7.965, 11.947, 0.0], [0.0, 0.0, 30.902]], "elements": ["Ba", "Ba", "Ba", "Ba", "Ba", "O", "O", "O", "O", "O", "Ti", "Ti", "Ti", "Ti", "Ti", "O", "O", "O", "O", "O", "O", "O", "O", "O", "O", "Ba", "Ba", "Ba", "Ba", "Ba", "O", "O", "O", "O", "O", "Ti", "Ti", "Ti", "Ti", "Ti", "O", "O", "O", "O", "O", "O", "O", "O", "O", "O", "Ba", "Ba", "Ba", "Ba", "Ba", "O", "O", "O", "O", "O", "Ti", "Ti", "Ti", "Ti", "Ti", "O", "O", "O", "O", "O", "O", "O", "O", "O", "O", "Pd", "Pd", "Pd", "Pd", "Pd", "Pd", "Pd", "Pd", "Pd", "Pd", "Pd", "Pd", "Pd", "Pd", "Pd", "Pd", "Pd", "Pd", "Pd", "Pd", "Pd", "Pd", "Pd", "Pd", "Pd", "Pd", "Pd", "Pd", "Pd", "Pd", "Pd", "Pd", "Pd", "Pd", "Pd", "Pd", "Pd", "Pd", "Pd", "Pd", "Pd", "Pd", "Pd", "Pd", "Pd", "Pd", "Pd", "Pd"], "positions_angstrom": [[-4.011, 7.952, 15.561], [-4.002, 11.93, 15.517], [-7.974, 11.919, 15.558], [-0.015, 3.959, 15.552], [-0.021, 7.945, 15.554], [-1.988, 5.985, 15.453], [-1.997, 9.976, 15.46], [-5.968, 9.971, 15.443], [2.004, 1.997, 15.465], [1.992, 5.991, 15.45], [-2.025, 5.93, 13.628], [-2.022, 9.911, 13.626], [-6.005, 9.912, 13.614], [-6.008, 13.898, 13.625], [1.956, 5.932, 13.627], [0.008, 9.97, 13.542], [-3.97, 9.97, 13.53], [-3.97, 13.952, 13.533], [0.017, 2.007, 13.543], [0.012, 5.987, 13.538], [-1.986, 7.991, 13.543], [-1.987, 11.972, 13.534], [-5.968, 11.976, 13.534], [1.997, 4.006, 13.544], [-1.988, 4.008, 13.538], [-3.986, 7.956, 11.519], [-3.988, 11.941, 11.517], [-0.006, -0.006, 11.52], [-0.006, 3.976, 11.52], [-0.004, 7.957, 11.519], [-1.991, 5.98, 11.435], [-1.988, 9.96, 11.436], [-5.972, 9.962, 11.435], [1.992, 1.998, 11.435], [1.994, 5.978, 11.434], [-1.991, 5.974, 9.522], [-1.991, 9.956, 9.522], [-5.974, 9.956, 9.522], [1.991, 1.991, 9.522], [1.991, 5.974, 9.522], [-3.982, 5.974, 9.522], [-3.982, 9.956, 9.522], [-3.982, 13.938, 9.522], [0.0, 1.991, 9.522], [0.0, 5.974, 9.522], [-1.991, 7.965, 9.522], [-1.991, 11.947, 9.522], [-5.974, 11.947, 9.522], [1.991, 3.982, 9.522], [-1.991, 3.982, 9.522], [-3.973, 7.974, 7.445], [-3.973, 11.956, 7.445], [-7.955, 11.956, 7.445], [0.009, 3.991, 7.445], [0.009, 7.974, 7.445], [-2.004, 5.961, 7.501], [-2.004, 9.943, 7.501], [-5.986, 9.943, 7.501], [-5.986, 13.925, 7.501], [1.979, 5.961, 7.501], [-1.915, 6.048, 5.63], [-1.915, 10.03, 5.63], [-5.898, 10.03, 5.63], [-5.898, 14.012, 5.63], [2.067, 6.048, 5.63], [-0.102, 9.892, 5.5], [-4.084, 9.892, 5.5], [-4.084, 13.875, 5.5], [-0.102, 1.928, 5.5], [-0.102, 5.91, 5.5], [-2.054, 7.863, 5.5], [-2.054, 11.845, 5.5], [-6.037, 11.845, 5.5], [1.928, 3.88, 5.5], [-2.054, 3.88, 5.5], [-2.321, 10.332, 18.555], [-1.666, 7.686, 18.675], [-8.979, 16.989, 18.647], [-6.314, 16.316, 18.67], [-5.661, 13.669, 18.544], [-4.988, 10.999, 18.641], [-0.338, 12.33, 18.721], [0.325, 9.675, 18.67], [-6.965, 18.958, 18.66], [-4.326, 18.301, 18.671], [-3.654, 15.644, 18.725], [-2.99, 12.998, 18.63], [-1.863, 11.838, 20.917], [-1.187, 9.198, 20.914], [-8.482, 18.487, 20.928], [-5.826, 17.817, 20.938], [-5.176, 15.155, 20.924], [-4.51, 12.522, 20.886], [-3.827, 9.872, 20.918], [0.808, 11.184, 20.948], [-6.495, 20.473, 20.927], [-7.828, 15.836, 20.923], [-3.163, 17.166, 20.925], [-2.503, 14.494, 20.94], [-1.366, 13.361, 23.155], [-0.702, 10.706, 23.155], [-0.039, 8.051, 23.155], [-5.349, 19.335, 23.155], [-4.685, 16.68, 23.155], [-4.021, 14.025, 23.155], [-3.357, 11.37, 23.155], [-2.694, 8.715, 23.155], [-2.03, 6.06, 23.155], [-7.34, 17.344, 23.155], [-6.676, 14.689, 23.155], [-6.012, 12.034, 23.155], [-2.251, 10.264, 25.402], [-1.587, 7.609, 25.402], [-8.888, 16.901, 25.402], [-6.234, 16.237, 25.402], [-5.57, 13.582, 25.402], [-4.906, 10.928, 25.402], [-0.26, 12.255, 25.402], [0.404, 9.6, 25.402], [-6.897, 18.892, 25.402], [-4.242, 18.228, 25.402], [-3.579, 15.574, 25.402], [-2.915, 12.919, 25.402]]}, "structure_relaxed_by_DFT": {"cell_angstrom": [[3.982, 3.982, 0.0], [-7.965, 11.947, 0.0], [0.0, 0.0, 30.902]], "elements": ["Ba", "Ba", "Ba", "Ba", "Ba", "O", "O", "O", "O", "O", "Ti", "Ti", "Ti", "Ti", "Ti", "O", "O", "O", "O", "O", "O", "O", "O", "O", "O", "Ba", "Ba", "Ba", "Ba", "Ba", "O", "O", "O", "O", "O", "Ti", "Ti", "Ti", "Ti", "Ti", "O", "O", "O", "O", "O", "O", "O", "O", "O", "O", "Ba", "Ba", "Ba", "Ba", "Ba", "O", "O", "O", "O", "O", "Ti", "Ti", "Ti", "Ti", "Ti", "O", "O", "O", "O", "O", "O", "O", "O", "O", "O", "Pd", "Pd", "Pd", "Pd", "Pd", "Pd", "Pd", "Pd", "Pd", "Pd", "Pd", "Pd", "Pd", "Pd", "Pd", "Pd", "Pd", "Pd", "Pd", "Pd", "Pd", "Pd", "Pd", "Pd", "Pd", "Pd", "Pd", "Pd", "Pd", "Pd", "Pd", "Pd", "Pd", "Pd", "Pd", "Pd", "Pd", "Pd", "Pd", "Pd", "Pd", "Pd", "Pd", "Pd", "Pd", "Pd", "Pd", "Pd"], "positions_angstrom": [[-3.99, 7.955, 15.438], [-3.993, 11.938, 15.42], [-7.975, 11.94, 15.438], [-0.008, 3.969, 15.436], [-0.015, 7.959, 15.436], [-1.974, 5.969, 15.42], [-2.001, 9.977, 15.47], [-5.965, 9.958, 15.413], [2.015, 1.978, 15.49], [1.993, 5.983, 15.417], [-2.018, 5.948, 13.554], [-2.022, 9.938, 13.556], [-6.002, 9.934, 13.555], [-5.999, 13.917, 13.558], [1.956, 5.956, 13.556], [0.013, 9.962, 13.518], [-3.96, 9.961, 13.502], [-3.968, 13.944, 13.507], [0.03, 1.996, 13.521], [0.018, 5.977, 13.495], [-1.981, 7.983, 13.518], [-1.98, 11.954, 13.502], [-5.963, 11.964, 13.507], [2.003, 3.984, 13.52], [-1.982, 3.991, 13.495], [-3.986, 7.962, 11.485], [-3.986, 11.944, 11.482], [-0.004, -0.003, 11.487], [-0.003, 3.978, 11.483], [-0.005, 7.962, 11.483], [-1.992, 5.979, 11.454], [-1.987, 9.956, 11.466], [-5.971, 9.959, 11.451], [1.994, 1.993, 11.472], [2.0, 5.969, 11.453], [-1.991, 5.974, 9.522], [-1.991, 9.956, 9.522], [-5.974, 9.956, 9.522], [1.991, 1.991, 9.522], [1.991, 5.974, 9.522], [-3.982, 5.974, 9.522], [-3.982, 9.956, 9.522], [-3.982, 13.938, 9.522], [0.0, 1.991, 9.522], [0.0, 5.974, 9.522], [-1.991, 7.965, 9.522], [-1.991, 11.947, 9.522], [-5.974, 11.947, 9.522], [1.991, 3.982, 9.522], [-1.991, 3.982, 9.522], [-3.973, 7.974, 7.445], [-3.973, 11.956, 7.445], [-7.955, 11.956, 7.445], [0.009, 3.991, 7.445], [0.009, 7.974, 7.445], [-2.004, 5.961, 7.501], [-2.004, 9.943, 7.501], [-5.986, 9.943, 7.501], [-5.986, 13.925, 7.501], [1.979, 5.961, 7.501], [-1.915, 6.048, 5.63], [-1.915, 10.03, 5.63], [-5.898, 10.03, 5.63], [-5.898, 14.012, 5.63], [2.067, 6.048, 5.63], [-0.102, 9.892, 5.5], [-4.084, 9.892, 5.5], [-4.084, 13.875, 5.5], [-0.102, 1.928, 5.5], [-0.102, 5.91, 5.5], [-2.054, 7.863, 5.5], [-2.054, 11.845, 5.5], [-6.037, 11.845, 5.5], [1.928, 3.88, 5.5], [-2.054, 3.88, 5.5], [-2.33, 10.339, 18.181], [-1.683, 7.694, 18.384], [-8.999, 17.012, 18.364], [-6.324, 16.347, 18.372], [-5.691, 13.699, 18.126], [-5.012, 11.007, 18.364], [-0.352, 12.346, 18.442], [0.318, 9.693, 18.38], [-6.979, 18.973, 18.393], [-4.352, 18.317, 18.381], [-3.664, 15.657, 18.45], [-2.996, 13.024, 18.352], [-1.872, 11.829, 20.597], [-1.194, 9.207, 20.596], [-8.482, 18.491, 20.628], [-5.819, 17.813, 20.64], [-5.182, 15.145, 20.595], [-4.52, 12.535, 20.557], [-3.816, 9.882, 20.6], [0.809, 11.185, 20.642], [-6.496, 20.476, 20.628], [-7.828, 15.841, 20.61], [-3.15, 17.175, 20.598], [-2.498, 14.491, 20.644], [-1.358, 13.354, 22.838], [-0.694, 10.699, 22.838], [-0.031, 8.044, 22.838], [-5.341, 19.327, 22.838], [-4.677, 16.672, 22.838], [-4.013, 14.018, 22.838], [-3.349, 11.363, 22.838], [-2.686, 8.708, 22.838], [-2.022, 6.053, 22.838], [-7.332, 17.336, 22.838], [-6.668, 14.681, 22.838], [-6.004, 12.026, 22.838], [-2.243, 10.256, 25.085], [-1.579, 7.601, 25.085], [-8.88, 16.894, 25.085], [-6.226, 16.23, 25.085], [-5.562, 13.575, 25.085], [-4.898, 10.92, 25.085], [-0.252, 12.248, 25.085], [0.412, 9.593, 25.085], [-6.889, 18.885, 25.085], [-4.234, 18.221, 25.085], [-3.571, 15.566, 25.085], [-2.907, 12.911, 25.085]]}, "run_times": ["search of a film's placings with PET-MAD (123 atoms): 92 s on 16 vCPUs (AMD EPYC).", "r²SCAN+rVV10 relaxation of a slab, 5 runs (48 to 123 atoms): 32 to 1,017 s each on 16 vCPUs (AMD EPYC).", "r²SCAN+rVV10 levels of a slab (123 atoms): 148 s on 16 vCPUs (AMD EPYC)."]}